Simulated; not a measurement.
{"formula": "NiGa(BO3)2", "space_group": "P-1", "property": "Bader charges", "method": {"name": "r²SCAN+U (U = 2.4 eV on Ni), with Bader's analysis of the density", "program": "our DFT code", "known_error": "In our tests on over 100 crystals, our DFT code's and VASP's mean charges of an element differed by 0.01 e in the median, and by about 0.3 e at most, in perchlorates, where our DFT code's match a calculation with all the electrons."}, "notes": ["Sites are numbered by element in the order of the structure's list, and are given only where an element's atoms differ by 0.05 e or more.", "A Bader charge is not an oxidation state: in a salt it's usually smaller, and in an alloy it also counts how the atoms share the space.", "Our own script averages the atoms' charges, and gives any maximum of the density on a bond between two like atoms of a non-metal or metalloid to those atoms.", "The remaining notes are on the crystal's structure and ground state.", "In our tests on oxides, the gap in r²SCAN with a U missed measured ones by 0.5 eV on average, and was about as often too wide as too narrow.", "r²SCAN+U can choose the wrong magnetic order, or give one to a crystal that really has none.", "With a U, an order of the d orbitals can distort a crystal far more than it really does."], "values": {"mean_charges_e": {"Ni": 1.55, "Ga": 2.07, "B": 2.42, "O": -1.41}, "charges_of_unlike_sites_e": {"O1": -1.39, "O2": -1.38, "O3": -1.46}, "mean_basin_volumes_Å3": {"Ni": 7.6, "Ga": 6.9, "B": 1.4, "O": 11.3}}, "structure": {"cell": {"a": 4.498, "b": 4.539, "c": 5.34, "alpha": 89.67, "beta": 65.57, "gamma": 61.73}, "sites": [["Ni", "1a", 0, 0, 0], ["Ga", "1g", 0, 0.5, 0.5], ["B", "2i", 0.4901, 0.7566, 0.2446], ["O", "2i", 0.1947, 0.0555, 0.2426], ["O", "2i", 0.2045, 0.2399, 0.7551], ["O", "2i", 0.4808, 0.4617, 0.2578]], "relaxed_in": "r²SCAN+U (U = 2.4 eV on Ni)", "starting_structure": "a calculated one from the Alexandria database"}, "ground_state": {"method": "r²SCAN+U", "program": "our DFT code", "energy_above_hull_meV_per_atom": 60, "magnetic_order": "antiferromagnetic"}, "notes_on_the_results": {"notes": ["The remaining notes are on the crystal's structure and ground state.", "The crystal's relaxation began in space group R-3 with 10 atoms in the primitive cell, and didn't keep that symmetry."]}, "run_times": {"this_property": ["Our DFT code, r²SCAN+U single point with Bader charges (20 atoms, 240 k-points, spin-polarised): 78 s on 16 vCPUs (AMD EPYC)."]}}